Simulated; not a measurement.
{"series": "Er on Ge's site in different crystals", "what_changes": "the host, in order of its band gap", "about": "These values are gathered from the members' own records, and the series may have further members that aren't given here. A pair of members is compared in the methods that have both. The methods disagree on it if two put it in opposite orders, each by more than any stated margin, and it's otherwise too close to tell if one is within that margin. Signs are counted likewise. A percentage is null where the mean size is within the margin. Agreement between methods doesn't show that they're right.", "quantities": [{"quantity": "the donor level, at which it stops being positive, in eV below the conduction-band bottom", "methods_and_checks": ["Each member is one guest atom in a supercell at one k-point, corrected for the cell's size, and usually by a larger cell in r²SCAN, which in narrow gaps has four. With VASP its structures were searched for in PBEsol and relaxed in r²SCAN, with rVV10 where that is named. The hybrids HSE06 and DD-RSH-CAM, in our DFT code, start mainly from those and from each other's, and r²SCAN's levels are set against HSE06's band edges, so the three aren't independent. Spin–orbit coupling is left out. Where an element has several sites, members may be on different ones. A value that isn't settled is left out, and the members' own records have further doubts. On 104 measured levels r²SCAN was 14% of the gap off on average, which passed our mark. It missed on 3d metals on a site and in Ge. On 105 measured levels HSE06 was 13% of the gap off on average, which passed our mark. It missed on 3d metals on a site, on interstitials and in Ge. On 98 measured levels DD-RSH-CAM was 16% of the gap off on average, which passed our mark. It missed on 3d metals on a site, on interstitials, in Ge, on single acceptors, on interstitial hydrogen and on 3d metals. The tests of the method as it's run here weren't blind: the calculation, and our rules for which values count, were refined after results on those cases had been seen, though nothing was fitted to them. In earlier blind tests against measurement, all three passed our mark on hydrogen and missed it on single donors, and r²SCAN passed it on 3d metals and missed it on single acceptors. A level in the gap is never negative, so the tally of signs says nothing here."], "members": [{"member": "Ge (Fd-3m)", "note": "It is (+1/−1) in r²SCAN. None was found in DD-RSH-CAM. Its 4f electrons are held in the core.", "r²SCAN": 0.7, "HSE06": 0.75}, {"member": "GeTe (R3m)", "note": "A hydrogen-like model gives it in each method. Its 4f electrons are held in the core.", "r²SCAN+rVV10": 0.0, "HSE06": 0.0, "DD-RSH-CAM": 0.0}, {"member": "GeSi3 (P-4m2)", "note": "A spread carrier makes it less sure in DD-RSH-CAM. It isn't settled in r²SCAN and HSE06. Its 4f electrons are held in the core.", "DD-RSH-CAM": 0.63}, {"member": "GeSi (F-43m)", "note": "Its 4f electrons are held in the core.", "r²SCAN": 0.87, "HSE06": 0.93, "DD-RSH-CAM": 0.88}, {"member": "GeSe (Pnma)", "note": "A hydrogen-like model gives it in each method. Its 4f electrons are held in the core.", "r²SCAN+rVV10": 0.01, "HSE06": 0.01, "DD-RSH-CAM": 0.01}, {"member": "Ge4Se3S (P-1)", "note": "A hydrogen-like model gives it in each method. Its 4f electrons are held in the core.", "r²SCAN+rVV10": 0.01, "HSE06": 0.01, "DD-RSH-CAM": 0.01}, {"member": "Ge4SeS3 (P-1)", "note": "A hydrogen-like model gives it in each method. Its 4f electrons are held in the core.", "r²SCAN+rVV10": 0.03, "HSE06": 0.03, "DD-RSH-CAM": 0.03}, {"member": "GeSe2 (I-42d)", "note": "It is (+1/−1) in each method. Its 4f electrons are held in the core.", "r²SCAN+rVV10": 1.84, "HSE06": 1.81, "DD-RSH-CAM": 2.02}, {"member": "GeO2 (P4_2/mnm)", "note": "None is counted, though there may be one, in r²SCAN and HSE06. Its 4f electrons are held in the core. In DD-RSH-CAM a state came from a start with a further trapped hole, which r²SCAN wasn't given.", "DD-RSH-CAM": 3.9}], "agreement": {"margin": 0.05, "all methods": {"on_each_member's_sign": {"agree": 3, "disagree": 0, "too_close_to_tell": 4}, "on_each_pair's_order": {"agree": 10, "disagree": 0, "too_close_to_tell": 6}}, "HSE06 against DD-RSH-CAM": {"on_each_member's_sign": {"agree": 2, "disagree": 0, "too_close_to_tell": 4}, "on_each_pair's_order": {"agree": 9, "disagree": 0, "too_close_to_tell": 6}, "mean_difference": -0.0267, "mean_absolute_difference_as_percent_of_the_mean_size": 8.8, "mean_absolute_difference_in_changes_between_members_as_percent_of_their_mean_size": 10.2}, "r²SCAN+rVV10 against DD-RSH-CAM": {"on_each_member's_sign": {"agree": 1, "disagree": 0, "too_close_to_tell": 4}, "on_each_pair's_order": {"agree": 4, "disagree": 0, "too_close_to_tell": 6}, "mean_difference": -0.036, "mean_absolute_difference_as_percent_of_the_mean_size": 8.7, "mean_absolute_difference_in_changes_between_members_as_percent_of_their_mean_size": 8.9}}}, {"quantity": "the acceptor level, at which it turns negative, in eV above the valence-band top", "methods_and_checks": ["Each member is one guest atom in a supercell at one k-point, corrected for the cell's size, and usually by a larger cell in r²SCAN, which in narrow gaps has four. With VASP its structures were searched for in PBEsol and relaxed in r²SCAN, with rVV10 where that is named. The hybrids HSE06 and DD-RSH-CAM, in our DFT code, start mainly from those and from each other's, and r²SCAN's levels are set against HSE06's band edges, so the three aren't independent. Spin–orbit coupling is left out. Where an element has several sites, members may be on different ones. A value that isn't settled is left out, and the members' own records have further doubts. On 104 measured levels r²SCAN was 14% of the gap off on average, which passed our mark. It missed on 3d metals on a site and in Ge. On 105 measured levels HSE06 was 13% of the gap off on average, which passed our mark. It missed on 3d metals on a site, on interstitials and in Ge. On 98 measured levels DD-RSH-CAM was 16% of the gap off on average, which passed our mark. It missed on 3d metals on a site, on interstitials, in Ge, on single acceptors, on interstitial hydrogen and on 3d metals. The tests of the method as it's run here weren't blind: the calculation, and our rules for which values count, were refined after results on those cases had been seen, though nothing was fitted to them. In earlier blind tests against measurement, all three passed our mark on hydrogen and missed it on single donors, and r²SCAN passed it on 3d metals and missed it on single acceptors. A level in the gap is never negative, so the tally of signs says nothing here."], "members": [{"member": "Ge (Fd-3m)", "note": "It is (+1/−1) in r²SCAN. A hydrogen-like model gives it in HSE06 and DD-RSH-CAM. Its 4f electrons are held in the core.", "r²SCAN": 0.06, "HSE06": 0.01, "DD-RSH-CAM": 0.01}, {"member": "GeTe (R3m)", "note": "None is counted, though there may be one, in each method. Its 4f electrons are held in the core."}, {"member": "GeSi3 (P-4m2)", "note": "A spread carrier makes it less sure in HSE06 and DD-RSH-CAM. It isn't settled in r²SCAN. Its 4f electrons are held in the core.", "HSE06": 0.34, "DD-RSH-CAM": 0.3}, {"member": "GeSi (F-43m)", "note": "Its 4f electrons are held in the core.", "r²SCAN": 0.33, "HSE06": 0.25, "DD-RSH-CAM": 0.23}, {"member": "GeSe (Pnma)", "note": "None is counted, though there may be one, in each method. Its 4f electrons are held in the core."}, {"member": "Ge4Se3S (P-1)", "note": "None is counted, though there may be one, in each method. Its 4f electrons are held in the core."}, {"member": "Ge4SeS3 (P-1)", "note": "None is counted, though there may be one, in each method. Its 4f electrons are held in the core."}, {"member": "GeSe2 (I-42d)", "note": "It is (+1/−1) in each method. Its 4f electrons are held in the core.", "r²SCAN+rVV10": 0.54, "HSE06": 0.64, "DD-RSH-CAM": 0.83}, {"member": "GeO2 (P4_2/mnm)", "note": "It rests on a trapped carrier's orbital in r²SCAN. Its 4f electrons are held in the core. In DD-RSH-CAM a state came from a start with a further trapped hole, which r²SCAN wasn't given.", "r²SCAN": 0.74, "HSE06": 0.31, "DD-RSH-CAM": 1.49}], "agreement": {"margin": 0.05, "all methods": {"on_each_member's_sign": {"agree": 4, "disagree": 0, "too_close_to_tell": 1}, "on_each_pair's_order": {"agree": 8, "disagree": 1, "too_close_to_tell": 1}}, "DD-RSH-CAM against HSE06": {"on_each_member's_sign": {"agree": 4, "disagree": 0, "too_close_to_tell": 1}, "on_each_pair's_order": {"agree": 8, "disagree": 1, "too_close_to_tell": 1}, "mean_difference": 0.262, "mean_absolute_difference_as_percent_of_the_mean_size": 92.3, "mean_absolute_difference_in_changes_between_members_as_percent_of_their_mean_size": 196.3}, "r²SCAN against HSE06": {"on_each_member's_sign": {"agree": 2, "disagree": 0, "too_close_to_tell": 1}, "on_each_pair's_order": {"agree": 3, "disagree": 0}, "mean_difference": 0.187, "mean_absolute_difference_as_percent_of_the_mean_size": 98.2, "mean_absolute_difference_in_changes_between_members_as_percent_of_their_mean_size": 126.7}}}, {"quantity": "formation energy from the elements at 0 K, with the Fermi level in mid-gap, in eV", "methods_and_checks": ["The guest comes from its element at 0 K, and any atom that it replaces returns to its own, so no compound limits their chemical potentials. The Fermi level is in the middle of HSE06's gap, and each method has its own lowest charge there. The elements have r²SCAN's structures and magnetic orders in each method, but for weak moments and moves worth under 0.05 eV, and any change that r²SCAN found in a larger supercell is added in each. Unless it's noted otherwise, the r²SCAN and rev-vdW-DF2 values are VASP's, shifted by our DFT code's difference from it on single points in r²SCAN. The HSE06 value comes from the same code and supercells as its levels, with no dispersion forces. The rev-vdW-DF2 value comes from single points in VASP on r²SCAN's structures and spins, at each charge within 0.5 eV of the lowest in r²SCAN. HSE06's and rev-vdW-DF2's formation energies haven't been checked against measurements."], "members": [{"member": "Ge (Fd-3m)", "note": "The 4f electrons of Er are held in the core, in the metal too, which may move all these values alike by some tenths of an eV. Its 4f electrons are held in the core.", "r²SCAN": 1.29, "HSE06": 1.4, "rev-vdW-DF2": 0.85}, {"member": "GeTe (R3m)", "note": "The 4f electrons of Er are held in the core, in the metal too, which may move all these values alike by some tenths of an eV. Its 4f electrons are held in the core.", "r²SCAN+rVV10": -2.81, "HSE06": -2.81, "rev-vdW-DF2": -2.19}, {"member": "GeSi3 (P-4m2)", "note": "The 4f electrons of Er are held in the core, in the metal too, which may move all these values alike by some tenths of an eV. Its 4f electrons are held in the core.", "r²SCAN": 2.37, "rev-vdW-DF2": 2.13}, {"member": "GeSi (F-43m)", "note": "The 4f electrons of Er are held in the core, in the metal too, which may move all these values alike by some tenths of an eV. Its 4f electrons are held in the core.", "r²SCAN": 2.2, "HSE06": 2.22, "rev-vdW-DF2": 1.83}, {"member": "GeSe (Pnma)", "note": "The 4f electrons of Er are held in the core, in the metal too, which may move all these values alike by some tenths of an eV. Its 4f electrons are held in the core.", "r²SCAN+rVV10": -3.53, "HSE06": -3.52, "rev-vdW-DF2": -2.99}, {"member": "Ge4Se3S (P-1)", "note": "The 4f electrons of Er are held in the core, in the metal too, which may move all these values alike by some tenths of an eV. Its 4f electrons are held in the core.", "r²SCAN+rVV10": -3.65, "HSE06": -3.62, "rev-vdW-DF2": -3.02}, {"member": "Ge4SeS3 (P-1)", "note": "The 4f electrons of Er are held in the core, in the metal too, which may move all these values alike by some tenths of an eV. Its 4f electrons are held in the core.", "r²SCAN+rVV10": -3.77, "HSE06": -3.73, "rev-vdW-DF2": -3.12}, {"member": "GeSe2 (I-42d)", "note": "The 4f electrons of Er are held in the core, in the metal too, which may move all these values alike by some tenths of an eV. Its 4f electrons are held in the core.", "r²SCAN+rVV10": -2.8, "HSE06": -2.62, "rev-vdW-DF2": -2.3}, {"member": "GeO2 (P4_2/mnm)", "note": "The shift of VASP's values is 0.28 eV upwards. The 4f electrons of Er are held in the core, in the metal too, which may move all these values alike by some tenths of an eV. Its 4f electrons are held in the core. In DD-RSH-CAM a state came from a start with a further trapped hole, which r²SCAN wasn't given.", "r²SCAN": -1.86, "HSE06": -1.83, "rev-vdW-DF2": -1.22}], "agreement": {"margin": 0.1, "all methods": {"on_each_member's_sign": {"agree": 9, "disagree": 0}, "on_each_pair's_order": {"agree": 28, "disagree": 1, "too_close_to_tell": 2}}, "HSE06 against rev-vdW-DF2": {"on_each_member's_sign": {"agree": 8, "disagree": 0}, "on_each_pair's_order": {"agree": 25, "disagree": 1, "too_close_to_tell": 2}, "mean_difference": -0.294, "mean_absolute_difference_as_percent_of_the_mean_size": 24.1, "mean_absolute_difference_in_changes_between_members_as_percent_of_their_mean_size": 23.8}, "r²SCAN+rVV10 against rev-vdW-DF2": {"on_each_member's_sign": {"agree": 5, "disagree": 0}, "on_each_pair's_order": {"agree": 7, "disagree": 0, "too_close_to_tell": 3}, "mean_difference": -0.588, "mean_absolute_difference_as_percent_of_the_mean_size": 21.6, "mean_absolute_difference_in_changes_between_members_as_percent_of_their_mean_size": 15.1}, "r²SCAN against rev-vdW-DF2": {"on_each_member's_sign": {"agree": 4, "disagree": 0}, "on_each_pair's_order": {"agree": 6, "disagree": 0}, "mean_difference": 0.103, "mean_absolute_difference_as_percent_of_the_mean_size": 28.0, "mean_absolute_difference_in_changes_between_members_as_percent_of_their_mean_size": 30.6}}}]}